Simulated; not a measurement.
{"formula": "CdAl4As4Se", "space_group": "R3m", "property": "point defect", "of": {"defect": "Al vacancy", "site": ["Al", "3a", 0, 0, 0.5944]}, "method": {"name": "HSE06 supercell at one k-point, with the atoms held where r²SCAN left them after a search in PBEsol, and corrected for its size", "program": "VASP 6.6.1, with our DFT code for the band gap and the permittivities, and pydefect 0.10.1 for the correction", "known_error": "This sort of defect wasn't checked systematically, but donors' levels deeper than 0.1 eV were 0.3 eV from measured ones on average, and anion vacancies' 0.5 eV; it binds localised holes less deeply than our study in r²SCAN, by up to 2 eV in the widest gaps."}, "notes": ["The remaining notes are on the crystal's structure and ground state.", "The gap in r²SCAN is typically 20 to 30% too narrow, by our tests."], "caution": "Some of these results are doubtful; see the notes after them.", "structure": {"cell": {"a": 4.05, "c": 50.354}, "sites": [["Cd", "3a", 0, 0, 0], ["Al", "3a", 0, 0, 0.1964], ["Al", "3a", 0, 0, 0.4], ["Al", "3a", 0, 0, 0.5944], ["Al", "3a", 0, 0, 0.7982], ["As", "3a", 0, 0, 0.0512], ["As", "3a", 0, 0, 0.2455], ["As", "3a", 0, 0, 0.4491], ["As", "3a", 0, 0, 0.8473], ["Se", "3a", 0, 0, 0.642]], "relaxed_in": "r²SCAN", "starting_structure": "a calculated one, made by putting other elements into a structure from the Materials Project or the Crystallography Open Database and relaxing it with the learned potential PET-OMat"}, "values": {"host_band_gap_eV": 2.24, "stable_charges": null, "transition_levels": [{"charges": "+3/+2", "above_valence_band_eV": 0.15, "below_conduction_band_eV": 2.08}, {"charges": "+2/0", "above_valence_band_eV": null, "below_conduction_band_eV": null}, {"charges": "0/-1", "above_valence_band_eV": 0.89, "below_conduction_band_eV": 1.35}, {"charges": "-1/-2", "above_valence_band_eV": null, "below_conduction_band_eV": null}, {"charges": "-2/-3", "above_valence_band_eV": 1.45, "below_conduction_band_eV": 0.79}]}, "ground_state": {"method": "r²SCAN", "program": "our DFT code", "energy_above_hull_meV_per_atom": 11, "magnetic_order": "none"}, "notes_on_the_results": {"notes": ["Charges from +3 to −3 were calculated, in a supercell of 70 atoms whose images lie 10.7 Å apart. There, at one mean-value k-point, away from Γ, VASP relaxed about 37 defect structures with PBEsol, and then, with r²SCAN, the best at each charge that the defect held. A relaxation stops, often at its first step in the second functional, once it is predicted to gain under 4 meV more in the first or 8 meV in the second, and that gain is counted. One that runs out of steps may have up to 50 meV left. The size correction (after Kumagai and Oba) uses a static permittivity of 10.2 to 10.5 by axis. Of three sites it is on the one that is lowest at a charge of −3, by 0.73 and 1.00 eV in PBEsol. Its other charges were started only there, and on another site its levels may differ. Of the four sites that Al has, only three were calculated.", "VASP then ran HSE06 on eight of the defect's structures and on the perfect cell, with the atoms held. Those are the states that were stable in r²SCAN or might become so, and the hybrid hasn't tested any other charge. The valence-band top is the perfect cell's highest level, moved by r²SCAN's step from its k-point to the true top, and the gap of 2.2 eV is HSE06's by our DFT code.", "At a charge of +1 its lowest structure was run only without spin, between two states that have spin. So a lower state there may have been missed, and the level that skips it isn't settled.", "A hybrid can put a charge's structures and spins in another order than r²SCAN does, and tends to favour bonds between anions. So any other one that r²SCAN had relaxed was to be repeated too, if by r²SCAN's differences of energy it would come within 0.2 eV of being stable in HSE06, or within 0.8 eV where it has more such bonds than r²SCAN's choice. That added three runs, at a charge of 0 and −1, but none of them changes the stable states.", "The level (+3/+2) lies 0.15 eV above the valence-band top and 2.08 eV below the conduction-band bottom. (+2/0) isn't settled, and came out 0.57 eV above the valence-band top and 1.67 eV below the conduction-band bottom. It takes more than one electron at once, but there the charge +1 lies 0.01 eV higher, so near that a negative U isn't shown. (0/−1) lies 0.89 eV above the valence-band top and 1.35 eV below the conduction-band bottom. (−2/−3) lies 1.45 eV above the valence-band top and 0.79 eV below the conduction-band bottom.", "At a charge of −3, its nearest Se (at first 2.40 Å away) moves about 0.15 Å inwards, and its 3 nearest As (at first 2.47 Å away) move about 0.15 Å inwards. At a charge of −2, with one unpaired electron and 53% of the atoms' spin on one As, its nearest Se (at first 2.40 Å away) moves about 0.2 Å inwards, and its 3 nearest As (at first 2.47 Å away) move by up to 0.2 Å inwards. At a charge of −1, with two unpaired electrons and 70% of the atoms' spin on three As, its nearest Se (at first 2.40 Å away) moves about 0.3 Å inwards, and its 3 nearest As (at first 2.47 Å away) move about 0.05 Å inwards. At a charge of 0, with one unpaired electron and 80% of the atoms' spin on three As and one Se, one Se atom nearby moves 2.6 Å, into the empty site, and then has 3 As at 2.55 to 2.62 Å. At a charge of +2, with one unpaired electron and 84% of the atoms' spin on three As and one Se, one Se atom nearby moves 2.5 Å, into the empty site, and then has 3 As at 2.55 to 2.61 Å.", "With self-interaction taken out, the study in r²SCAN traps a hole 1.61 eV from the valence-band top, at a charge of −2. Methods can differ by half an eV or more on such a carrier, even on one structure.", "Where this defect's charge is +2, an atom has left its site, or a carrier lies some way off, so the defect has no clear centre. The size correction's point charge is then put at whichever of several places, among the defect's parts, makes the correction largest. One point charge describes so extended a defect only roughly, so that energy and its levels are less sure.", "At a charge of −1 or above, the vacancy's holes can bond the anions around it in many ways. So further starting structures brought those anions together, or moved one towards the empty site. The most promising new structures, if any, were also relaxed in r²SCAN, and count where it finds them clearly lower. A still lower one isn't ruled out. That near the valence-band top, and at so high a charge, (+3/+2) may not lie in the gap at all, given the error of the correction for the cell's size.", "Each charge's spin was chosen at a k-point that splits degenerate levels, and in PBEsol unless another came close there, so a higher one may be the true one. At a charge of 0 and +2 it has in effect become Se on Al's site beside a vacancy of Se. No barrier to that change was calculated, so a plain vacancy may persist, with other levels. Only the nearest neighbours are listed, so longer bonds may be left out.", "The charge −1 is stable by only 0.01 eV, which is within this method's error, so it may not be stable at all.", "Separate calculations, on this crystal or similar ones, suggest that, at a charge of −2 or −3, the vacancy may have a lower structure than this search found, in which an atom of another element has left its own site for the empty one. So the values that this is estimated to change most aren't given, and others may be off by some tenths of an eV. The other values and notes are for the structures that were found, which may persist behind a barrier that wasn't calculated."]}, "run_times": {"this_property": ["Our DFT code, r²SCAN single point (10 atoms, 49 k-points): 10 s on 4 vCPUs (AMD EPYC).", "Our DFT code, HSE06 single point with band energies (10 atoms, 49 k-points, bands at 1 k-point): 46 s on 16 vCPUs (AMD EPYC).", "Our DFT code, r²SCAN single point with band energies (10 atoms, 100 k-points, bands at 4 k-points): 12 s on 4 vCPUs (AMD EPYC).", "Our DFT code, r²SCAN DFPT Γ-point phonons, permittivity and Born charges with their ground state (10 atoms, 100 k-points, 675-point k-mesh for the density and further k-points of its own for the field's response): 54 s on 16 vCPUs (AMD EPYC).", "pydefect, finite-size charge corrections, 57 runs: 2 to 7 s each on 4 vCPUs, summing to 2.7 min.", "Its runs, timed or not, include those on the perfect crystal, and the semilocal search for the defect's structures."]}}